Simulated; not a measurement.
{"title": "C in place of Si, by its depth in Si(001)-2×1, with its top layer of As", "sort": "surface segregation", "process": "epitaxy on Si from the vapour, or its doping, pretreatment or contamination", "equation": "C (deep) + Si (shallow) → C (shallow) + Si (deep)", "surface": "Si(001)-2×1, with its top layer of As: rows of dimers, eight to a cell. It is clean.", "series": [{"series": "surface segregation, as the top layers change (dopant: C; crystal: Si; face: (001)-2×1; cover: none)", "what_changes": "the top layers", "here": "with its top layer of As, where the dopant replaces only Si, whose outermost layer is the buried second one"}, {"series": "surface segregation, as the dopant changes (crystal: Si; face: (001)-2×1; cover: none; top layers: with its top layer of As; where the dopant replaces only Si, whose outermost layer is the buried second one)", "what_changes": "the dopant", "here": "C"}], "method": {"slab": "The slab has 14 atomic layers, and was built at the bulk's r²SCAN+rVV10 lattice constants. Its lowest two layers are held, as is the underside's ending of H. The top's reconstruction and cover were chosen, and weren't tested against others. The dopant was relaxed from the lattice's sites. No other form, such as an interstitial, was searched for. For this record DFT relaxed all but the 64 held atoms of the slab's 256 (Si₂₀₇As₁₆CH₃₂), in a periodic cell of 15.37 by 15.37 Å at 90° (2.36 nm²) that is 32.5 Å high.", "dft": "Plane-wave PAW DFT in our DFT code, with a cutoff of 510 eV (around which the plane waves fade out), the single k-point (0.25, 0.25), Gaussian smearing of 0.02 eV and a dipole correction. Structures were converged on r²SCAN+rVV10's own forces, to 0.03 eV/Å unless a doubt says otherwise, by our optimiser, in which a learned potential only chooses the next point. Each energy is then a single point with a search for lower electronic states, magnetic ones included. The values in HSE06-D3(BJ), rev-vdW-DF2, RPBE and ωB97M-V are such single points on r²SCAN+rVV10's structures, and not those methods' own minima or saddles. RPBE has no dispersion term, so can put a state that dispersion binds, as it does a large adsorbed molecule, far too high.", "search": "Each slab was relaxed by DFT from the built lattice, with no search for rebuilt forms, so a lower form may exist."}, "known_errors": ["This sort of step missed our check against measurements. Against 6 measured segregation enthalpies on Si(001) and Ge(001), r²SCAN+rVV10 was off by 0.29 eV on average (53% of their mean size), and too low in 4. On the same structures the error was 0.30 eV (53%) in HSE06-D3(BJ), 0.26 eV (47%) in rev-vdW-DF2, 0.28 eV (51%) in RPBE. Of 9 differences over 0.3 eV between those cases, r²SCAN+rVV10 had the right sign in 8, and was off by 0.39 eV (72%) on average. The references are all one laboratory's, from growth that may not have reached equilibrium, and no compound was checked.", "On our structures, mostly of non-metals, VASP's single points repeated 133 of r²SCAN+rVV10's barriers to 0.008 eV on average (1% of their mean size), and 159 reaction energies to 0.012 eV (1%). A finer k-mesh moved such values by under 0.01 eV on average (under 1%), and by 0.17 eV at most.", "Segregation energies can depend more on the k-mesh than that average, where the dopant gives a carrier. A dopant can also give its carrier to the surface's own states, and its energy then needn't have levelled off by the deep reference's layer.", "Energies are electronic ones, extrapolated to no smearing, with no zero-point, thermal or entropy terms and no spin–orbit coupling. They hold for this slab and coverage, and the slab's size wasn't varied for this case."], "values": [{"quantity": "segregation energy to the second atomic layer", "definition": "The neutral slab's energy with the C atom there, less that with it in the ninth atomic layer, so it's negative where the shallower site is favoured. There is one C atom to 236 Å² of the face, so neither state is the dilute bulk's.", "eV": {"r²SCAN+rVV10": 0.67, "HSE06-D3(BJ)": 0.68, "rev-vdW-DF2": 0.57, "RPBE": 0.54, "ωB97M-V": 0.84}, "agreement": "The slab's 4 methods with dispersion agree on the sign, and span 0.27 eV, or 40% of r²SCAN+rVV10's value. RPBE, without dispersion, has the same sign as r²SCAN+rVV10."}, {"quantity": "segregation energy to the third atomic layer (between the dimer rows)", "definition": "As for the value before, at this site.", "eV": {"r²SCAN+rVV10": 0.64, "HSE06-D3(BJ)": 0.65, "rev-vdW-DF2": 0.54, "RPBE": 0.54, "ωB97M-V": 0.71}, "agreement": "The slab's 4 methods with dispersion agree on the sign, and span 0.17 eV, or 27% of r²SCAN+rVV10's value. RPBE, without dispersion, has the same sign as r²SCAN+rVV10."}, {"quantity": "segregation energy to the third atomic layer (under a dimer row)", "definition": "As for the value before, at this site.", "eV": {"r²SCAN+rVV10": -0.91, "HSE06-D3(BJ)": -0.96, "rev-vdW-DF2": -0.82, "RPBE": -0.83, "ωB97M-V": -1.0}, "agreement": "The slab's 4 methods with dispersion agree on the sign, and span 0.18 eV, or 20% of r²SCAN+rVV10's value. RPBE, without dispersion, has the same sign as r²SCAN+rVV10."}, {"quantity": "segregation energy to the fourth atomic layer (between the dimer rows)", "definition": "As for the value before, at this site.", "eV": {"r²SCAN+rVV10": 0.39, "HSE06-D3(BJ)": 0.4, "rev-vdW-DF2": 0.33, "RPBE": 0.34, "ωB97M-V": 0.45}, "agreement": "The slab's 4 methods with dispersion agree on the sign, and span 0.12 eV, or 31% of r²SCAN+rVV10's value. RPBE, without dispersion, has the same sign as r²SCAN+rVV10."}, {"quantity": "segregation energy to the fourth atomic layer (under a dimer row)", "definition": "As for the value before, at this site.", "eV": {"r²SCAN+rVV10": -0.54, "HSE06-D3(BJ)": -0.58, "rev-vdW-DF2": -0.5, "RPBE": -0.5, "ωB97M-V": -0.59}, "agreement": "The slab's 4 methods with dispersion agree on the sign, and span 0.09 eV, or 17% of r²SCAN+rVV10's value. RPBE, without dispersion, has the same sign as r²SCAN+rVV10."}, {"quantity": "segregation energy to the sixth atomic layer", "definition": "As for the value before, at this site.", "eV": {"r²SCAN+rVV10": -0.03, "HSE06-D3(BJ)": -0.03, "rev-vdW-DF2": -0.03, "RPBE": -0.03, "ωB97M-V": -0.03}, "agreement": "The slab's 4 methods with dispersion agree on the sign, and span 0.00 eV."}], "states": {"about": "All of these are r²SCAN+rVV10's, unless a key names another method. An atom's number is its place in the cell, and a bonded neighbour is any atom within about 1.3 times the sum of the covalent radii, which at a saddle can be a mere contact. Bader's charges are left out where their basins were doubtful, and on a slab with covalent bonds between like atoms, where their signs can mislead. Löwdin's are on another scale, and are too positive by the electrons that their orbitals miss, as their mean shows. A slab's gap and edges are those of the whole thin slab at its k-points, surface states and underside included, so they aren't the material's own. Those points omit Γ, so they can overstate even the slab's gap, and serve only to compare states. The dipole is the whole cell's, and is positive where its positive end is on top.", "each": [{"state": "C in the second atomic layer", "formula": "Si₂₀₇As₁₆CH₃₂", "forms_relaxed_by_dft": 4, "bonded_neighbours_Å": {"C23": "Si39 1.91, Si38 1.99, As11 2.14, As7 2.14"}, "loewdin_charges_e": {"C23": -0.67, "mean of all atoms": 0.04}, "gap_eV": {"r²SCAN+rVV10": 1.41, "HSE06-D3(BJ)": 1.83}, "band_edges_from_the_vacuum_eV": {"r²SCAN+rVV10": {"highest_filled": -5.68, "lowest_empty": -4.27}, "HSE06-D3(BJ)": {"highest_filled": -5.89, "lowest_empty": -4.06}}, "dipole_e_Å": -0.64, "positions_Å": "As7 8.18 4.16 24.34; As11 8.18 7.37 24.34; C23 7.89 5.77 22.96; Si38 6.09 5.77 22.11; Si39 9.40 5.77 21.79"}, {"state": "C in the third atomic layer (between the dimer rows)", "formula": "Si₂₀₇As₁₆CH₃₂", "forms_relaxed_by_dft": 2, "bonded_neighbours_Å": {"C38": "Si54 2.02, Si58 2.02, Si22 2.04, Si23 2.04"}, "loewdin_charges_e": {"C38": -0.76, "mean of all atoms": 0.04}, "gap_eV": {"r²SCAN+rVV10": 1.39, "HSE06-D3(BJ)": 1.81}, "band_edges_from_the_vacuum_eV": {"r²SCAN+rVV10": {"highest_filled": -5.7, "lowest_empty": -4.31}, "HSE06-D3(BJ)": {"highest_filled": -5.9, "lowest_empty": -4.1}}, "dipole_e_Å": -0.67, "positions_Å": "Si22 3.99 5.76 22.93; Si23 7.54 5.77 22.93; C38 5.77 5.77 21.93; Si54 5.77 4.09 20.79; Si58 5.77 7.44 20.79"}, {"state": "C in the third atomic layer (under a dimer row)", "formula": "Si₂₀₇As₁₆CH₃₂", "forms_relaxed_by_dft": 2, "bonded_neighbours_Å": {"C39": "Si24 1.96, Si23 1.96, Si55 1.97, Si59 1.97"}, "loewdin_charges_e": {"C39": -0.83, "mean of all atoms": 0.04}, "gap_eV": {"r²SCAN+rVV10": 1.41, "HSE06-D3(BJ)": 1.82}, "band_edges_from_the_vacuum_eV": {"r²SCAN+rVV10": {"highest_filled": -5.7, "lowest_empty": -4.29}, "HSE06-D3(BJ)": {"highest_filled": -5.9, "lowest_empty": -4.08}}, "dipole_e_Å": -0.67, "positions_Å": "Si23 8.10 5.77 22.92; Si24 11.12 5.77 22.92; C39 9.61 5.77 21.68; Si55 9.61 4.13 20.58; Si59 9.61 7.40 20.58"}, {"state": "C in the fourth atomic layer (between the dimer rows)", "formula": "Si₂₀₇As₁₆CH₃₂", "forms_relaxed_by_dft": 2, "bonded_neighbours_Å": {"C58": "Si75 2.02, Si74 2.02, Si42 2.03, Si38 2.03"}, "loewdin_charges_e": {"C58": -0.76, "mean of all atoms": 0.04}, "gap_eV": {"r²SCAN+rVV10": 1.39, "HSE06-D3(BJ)": 1.81}, "band_edges_from_the_vacuum_eV": {"r²SCAN+rVV10": {"highest_filled": -5.69, "lowest_empty": -4.3}, "HSE06-D3(BJ)": {"highest_filled": -5.9, "lowest_empty": -4.09}}, "dipole_e_Å": -0.67, "positions_Å": "Si38 5.77 6.05 21.79; Si42 5.77 9.32 21.79; C58 5.77 7.69 20.59; Si74 4.16 7.69 19.35; Si75 7.37 7.69 19.35"}, {"state": "C in the fourth atomic layer (under a dimer row)", "formula": "Si₂₀₇As₁₆CH₃₂", "forms_relaxed_by_dft": 2, "bonded_neighbours_Å": {"C59": "Si39 1.98, Si43 1.98, Si75 1.99, Si76 1.99"}, "loewdin_charges_e": {"C59": -0.8, "mean of all atoms": 0.04}, "gap_eV": {"r²SCAN+rVV10": 1.4, "HSE06-D3(BJ)": 1.82}, "band_edges_from_the_vacuum_eV": {"r²SCAN+rVV10": {"highest_filled": -5.68, "lowest_empty": -4.28}, "HSE06-D3(BJ)": {"highest_filled": -5.89, "lowest_empty": -4.07}}, "dipole_e_Å": -0.66, "positions_Å": "Si39 9.61 6.05 21.50; Si43 9.61 9.33 21.50; C59 9.61 7.69 20.40; Si75 7.92 7.69 19.35; Si76 11.30 7.69 19.35"}, {"state": "C in the sixth atomic layer", "formula": "Si₂₀₇As₁₆CH₃₂", "forms_relaxed_by_dft": 2, "bonded_neighbours_Å": {"C87": "Si102 2.00, Si75 2.01, Si71 2.01, Si103 2.02"}, "loewdin_charges_e": {"C87": -0.77, "mean of all atoms": 0.04}, "gap_eV": {"r²SCAN+rVV10": 1.39, "HSE06-D3(BJ)": 1.8}, "band_edges_from_the_vacuum_eV": {"r²SCAN+rVV10": {"highest_filled": -5.69, "lowest_empty": -4.3}, "HSE06-D3(BJ)": {"highest_filled": -5.89, "lowest_empty": -4.09}}, "dipole_e_Å": -0.67, "positions_Å": "Si71 7.64 4.12 18.96; Si75 7.64 7.41 18.96; C87 7.65 5.77 17.80; Si102 6.04 5.77 16.62; Si103 9.33 5.77 16.68"}, {"state": "C in the ninth atomic layer", "formula": "Si₂₀₇As₁₆CH₃₂", "forms_relaxed_by_dft": 2, "bonded_neighbours_Å": {"C139": "Si122 2.01, Si151 2.01, Si155 2.01, Si123 2.02"}, "loewdin_charges_e": {"C139": -0.77, "mean of all atoms": 0.04}, "gap_eV": {"r²SCAN+rVV10": 1.39, "HSE06-D3(BJ)": 1.81}, "band_edges_from_the_vacuum_eV": {"r²SCAN+rVV10": {"highest_filled": -5.69, "lowest_empty": -4.3}, "HSE06-D3(BJ)": {"highest_filled": -5.9, "lowest_empty": -4.09}}, "dipole_e_Å": -0.67, "positions_Å": "Si122 6.05 7.69 14.86; Si123 9.33 7.69 14.90; C139 7.70 7.69 13.72; Si151 7.70 6.04 12.56; Si155 7.70 9.34 12.56"}]}, "run_times": ["r²SCAN+rVV10 relaxation in our DFT code, with the learned potential PET-MAD choosing the steps, 16 runs (256 atoms): 245 to 1,364 s each on 16 vCPUs (AMD EPYC, Intel Xeon).", "r²SCAN+rVV10 single point in our DFT code, with a search for lower electronic states, 16 runs (256 atoms): 222 to 990 s each on 16 vCPUs (AMD EPYC, Intel Xeon, Intel Xeon Platinum 8488C).", "rev-vdW-DF2 single point in our DFT code, with a search for lower electronic states, 7 runs (256 atoms): 162 to 618 s each on 16 vCPUs (AMD EPYC, Intel Xeon, Intel Xeon 6975P-C).", "RPBE single point in our DFT code, with a search for lower electronic states, 7 runs (256 atoms): 129 to 431 s each on 16 vCPUs (AMD EPYC, Intel Xeon).", "a run of our DFT code that needed more memory, 7 runs (256 atoms): 442 to 2,602 s each on 16 vCPUs (AMD EPYC, Intel Xeon, Intel Xeon Platinum 8488C).", "HSE06-D3(BJ) single point in our DFT code, with a search for lower electronic states, 7 runs (256 atoms): 40 to 58 s each on one H100.", "ωB97M-V single point in our DFT code, with a search for lower electronic states, 7 runs (256 atoms): 160 to 189 s each on one H100."]}